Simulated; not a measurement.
{"formula": "Sr2IrPdAl4", "space_group": "Amm2", "property": "Bader charges", "method": {"name": "r²SCAN, with Bader's analysis of the density", "program": "our DFT code", "known_error": "In our tests on over 100 crystals, our DFT code's and VASP's mean charges of an element differed by 0.01 e in the median, and by about 0.3 e at most, in perchlorates, where our DFT code's match a calculation with all the electrons."}, "notes": ["Sites are numbered by element in the order of the structure's list, and are given only where an element's atoms differ by 0.05 e or more.", "A Bader charge is not an oxidation state: in a salt it's usually smaller, and in an alloy it also counts how the atoms share the space.", "Our own script averages the atoms' charges, and gives any maximum of the density on a bond between two like atoms of a non-metal or metalloid to those atoms.", "Electrons between the atoms, as in an electride, count as an atom's unless the density has a maximum there.", "The values leave out spin–orbit coupling."], "values": {"mean_charges_e": {"Sr": 1.35, "Ir": -4.26, "Pd": -3.04, "Al": 1.15}, "charges_of_unlike_sites_e": {"Al1": 1.25, "Al2": 1.05}, "mean_basin_volumes_Å3": {"Sr": 20.5, "Ir": 41.5, "Pd": 34.6, "Al": 15.4}}, "structure": {"cell": {"a": 7.356, "b": 4.241, "c": 11.462}, "sites": [["Sr", "2a", 0, 0, 0], ["Sr", "2b", 0.5, 0, 0.0955], ["Ir", "2a", 0, 0, 0.2666], ["Pd", "2b", 0.5, 0, 0.8283], ["Al", "4c", 0.1841, 0, 0.732], ["Al", "4c", 0.3076, 0, 0.3641]], "relaxed_in": "r²SCAN", "starting_structure": "a calculated one from the Open Quantum Materials Database"}, "ground_state": {"method": "r²SCAN", "program": "our DFT code", "energy_above_hull_meV_per_atom": 1, "magnetic_order": "none"}, "run_times": {"this_property": ["Our DFT code, r²SCAN single point with Bader charges (8 atoms, 540 k-points): 38 s on 4 vCPUs (AMD EPYC)."]}}